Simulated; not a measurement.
{"material": "Pb(001) on Si-ended W₅Si₃(110) (W₅Si₃ structure)", "family": "metal films on silicides and a germanide", "design": {"metal": "Pb(001)", "substrate": "W5Si3(110):Si"}, "interface": "Pb(001) on Si-ended W₅Si₃(110) (W₅Si₃ structure)", "metal_structure": "fcc", "model": "A clean film on a clean face, at 0 K. It is strained to a common cell with at least six of its atoms to a layer, and never to a smaller one or a multiple of that, even where the two lattices match, so it usually meets the face at many different sites. The work of adhesion is the work to part them, or twice the metal's surface energy if that is less. The contact angle follows from it by the Young–Dupré equation.", "method": "r²SCAN+rVV10 with PAW at 450 eV, in the DFT code. The learned potential PET-MAD searched for the face's reconstruction and the film's placing, and DFT relaxed the lowest that it found, with the ceramic's lower half held and the film's outer layers rigid. There is no dipole correction. Each material's crystal and surface energy, and an insulator's band edges, were calculated once beforehand, and aren't among this design's timed runs.", "check_against_measurements": {"summary": "No measurement of wetting was found for these crystals, so the values are unchecked. On insulating oxides and halides, the same method's changes were 0.73 J/m² off, against 0.84 for predicting none.", "properties": {}}, "warnings": ["This face's ending names its highest atoms, or an ionic crystal's highest cation, which needn't make up its whole outer plane."], "caution": "Some of these results are doubtful; see the notes after them.", "work_of_adhesion_J_per_m2": 0.93, "work_to_part_J_per_m2": 1.14, "work_to_part_before_sides_relax_J_per_m2": 1.47, "work_to_part_by_PET_MAD_J_per_m2": 0.7, "given_back_as_sides_relax_J_per_m2": {"film": 0.3, "ceramic": 0.03}, "contact_angle_degrees": 0, "metal_surface_energy_J_per_m2": 0.47, "ceramic_surface_energy_mean_of_both_faces_J_per_m2": 2.75, "first_layer_above_highest_ceramic_atom_angstrom": 2.08, "first_layer_to_nearest_ceramic_atom": {"Pb–W": {"least_angstrom": 2.95, "mean_angstrom": 3.67, "film_atoms": 8, "film_atoms_near_the_least": 4, "near_means_within_angstrom": 0.35}, "Pb–Si": {"least_angstrom": 2.76, "mean_angstrom": 3.03, "film_atoms": 8, "film_atoms_near_the_least": 6, "near_means_within_angstrom": 0.35}}, "in_the_top_angstrom_of_a_cell_of_the_bare_face": "3 Si", "area_angstrom2": 100.4, "film_principal_strains": [0.0556, -0.031], "angle_as_laid_between_film_shortest_in_plane_bond_and_face_shortest_repeat_degrees": 0.0, "k_mesh": [3, 3, 1], "crystals": ["W₅Si₃ is indexed in I4/mcm, with a = 9.601 Å, c = 4.930 Å, as DFT relaxed it. It started from the Materials Project's entry mp-31219, which PET-MAD relaxed first."], "structure_relaxed_by_PET_MAD": {"cell_angstrom": [[-8.905, -4.634, 0.0], [3.857, -9.269, 0.0], [0.0, 0.0, 33.696]], "elements": ["W", "W", "W", "W", "W", "W", "Si", "Si", "Si", "W", "W", "W", "W", "W", "W", "Si", "Si", "Si", "Si", "Si", "Si", "W", "W", "W", "W", "W", "W", "W", "W", "W", "W", "W", "W", "Si", "Si", "Si", "W", "W", "W", "W", "W", "W", "Si", "Si", "Si", "Si", "Si", "Si", "W", "W", "W", "W", "W", "W", "Si", "Si", "Si", "W", "W", "W", "W", "W", "W", "Si", "Si", "Si", "Si", "Si", "Si", "W", "W", "W", "W", "W", "W", "W", "W", "W", "W", "W", "W", "Si", "Si", "Si", "W", "W", "W", "W", "W", "W", "Si", "Si", "Si", "Si", "Si", "Si", "Pb", "Pb", "Pb", "Pb", "Pb", "Pb", "Pb", "Pb", "Pb", "Pb", "Pb", "Pb", "Pb", "Pb", "Pb", "Pb", "Pb", "Pb", "Pb", "Pb", "Pb", "Pb", "Pb", "Pb", "Pb", "Pb", "Pb", "Pb", "Pb", "Pb", "Pb", "Pb"], "positions_angstrom": [[-6.928, -5.353, 5.769], [-1.389, -9.987, 5.769], [0.294, -5.353, 5.769], [-4.504, -6.233, 5.77], [-2.821, -1.599, 5.77], [-6.187, -10.868, 5.77], [-6.556, -8.111, 5.5], [-4.874, -3.477, 5.5], [0.666, -8.111, 5.5], [-4.29, -8.934, 6.568], [-2.607, -4.3, 6.568], [2.932, -8.934, 6.568], [0.084, -2.654, 6.569], [-3.282, -11.923, 6.569], [-1.599, -7.289, 6.569], [-7.876, -5.01, 7.984], [-2.336, -9.644, 7.984], [-0.653, -5.01, 7.984], [-3.552, -6.577, 7.984], [-1.869, -1.943, 7.984], [-5.235, -11.211, 7.984], [-6.137, -6.959, 7.965], [-4.454, -2.325, 7.965], [1.085, -6.959, 7.965], [-6.973, -9.26, 7.967], [-5.29, -4.625, 7.967], [0.249, -9.26, 7.967], [0.112, -2.663, 9.3], [-3.254, -11.932, 9.3], [-1.571, -7.298, 9.3], [-4.318, -8.922, 9.299], [-2.635, -4.288, 9.299], [2.904, -8.922, 9.299], [-6.556, -8.109, 10.248], [-4.873, -3.475, 10.248], [0.667, -8.109, 10.248], [-4.427, -6.26, 10.334], [-2.744, -1.626, 10.334], [-6.11, -10.895, 10.334], [-7.002, -5.326, 10.335], [-1.463, -9.96, 10.335], [0.22, -5.326, 10.335], [-2.104, -5.793, 11.352], [-0.421, -1.159, 11.352], [-3.786, -10.427, 11.352], [-2.945, -8.11, 11.352], [-1.262, -3.476, 11.352], [-4.628, -12.744, 11.352], [1.056, -3.01, 12.369], [-2.308, -12.276, 12.364], [-0.619, -7.641, 12.368], [-5.266, -8.583, 12.367], [-3.579, -3.942, 12.366], [1.958, -8.577, 12.374], [-5.719, -5.797, 12.447], [-0.174, -10.427, 12.458], [1.504, -5.802, 12.465], [-3.464, -6.607, 13.394], [-1.777, -1.976, 13.398], [-5.149, -11.246, 13.399], [-7.972, -4.975, 13.4], [-2.426, -9.61, 13.395], [-0.742, -4.975, 13.4], [0.194, -2.696, 14.782], [-3.168, -11.959, 14.768], [-1.493, -7.341, 14.768], [-4.397, -8.891, 14.772], [-2.716, -4.267, 14.776], [2.814, -8.896, 14.795], [1.927, -4.633, 14.738], [-5.298, -4.636, 14.703], [0.245, -9.273, 14.731], [-6.137, -6.95, 14.709], [-0.593, -11.589, 14.726], [1.086, -6.952, 14.755], [-7.919, -4.988, 16.155], [-2.388, -9.628, 16.157], [-0.692, -4.998, 16.153], [-3.497, -6.591, 16.147], [-1.823, -1.962, 16.152], [-5.194, -11.237, 16.131], [-5.709, -5.801, 17.1], [-0.192, -10.425, 17.13], [1.535, -5.766, 17.142], [-5.243, -8.557, 17.121], [-3.605, -3.96, 17.112], [1.92, -8.595, 17.17], [1.086, -2.987, 17.125], [-2.297, -12.296, 17.104], [-0.627, -7.62, 17.118], [-2.931, -8.115, 18.229], [-1.284, -3.489, 18.184], [-4.649, -12.729, 18.203], [-2.116, -5.787, 18.232], [-0.413, -1.15, 18.199], [-3.783, -10.433, 18.203], [-4.72, -3.368, 19.885], [-2.862, -0.72, 20.135], [-2.606, -9.603, 20.805], [-2.171, -5.814, 21.095], [-0.064, -2.637, 20.685], [-7.956, -3.697, 20.969], [0.757, -6.916, 19.818], [-6.311, -8.913, 19.862], [-6.886, -5.914, 23.167], [-5.836, -2.595, 23.265], [-5.27, -10.516, 22.78], [-4.02, -7.526, 23.048], [-2.584, -3.246, 22.993], [-1.298, -0.199, 23.112], [-0.545, -8.179, 23.001], [0.42, -4.97, 23.226], [-4.878, -4.83, 25.719], [-3.616, -1.354, 25.719], [-2.95, -9.464, 25.719], [-1.688, -5.988, 25.719], [-0.425, -2.512, 25.719], [-8.068, -3.671, 25.719], [1.503, -7.147, 25.719], [-6.14, -8.305, 25.719], [-7.104, -5.988, 28.196], [-5.842, -2.512, 28.196], [-5.176, -10.623, 28.196], [-3.914, -7.147, 28.196], [-2.652, -3.671, 28.196], [-1.39, -0.195, 28.196], [-0.723, -8.305, 28.196], [0.539, -4.83, 28.196]]}, "structure_relaxed_by_DFT": {"cell_angstrom": [[-8.905, -4.634, 0.0], [3.857, -9.269, 0.0], [0.0, 0.0, 33.696]], "elements": ["W", "W", "W", "W", "W", "W", "Si", "Si", "Si", "W", "W", "W", "W", "W", "W", "Si", "Si", "Si", "Si", "Si", "Si", "W", "W", "W", "W", "W", "W", "W", "W", "W", "W", "W", "W", "Si", "Si", "Si", "W", "W", "W", "W", "W", "W", "Si", "Si", "Si", "Si", "Si", "Si", "W", "W", "W", "W", "W", "W", "Si", "Si", "Si", "W", "W", "W", "W", "W", "W", "Si", "Si", "Si", "Si", "Si", "Si", "W", "W", "W", "W", "W", "W", "W", "W", "W", "W", "W", "W", "Si", "Si", "Si", "W", "W", "W", "W", "W", "W", "Si", "Si", "Si", "Si", "Si", "Si", "Pb", "Pb", "Pb", "Pb", "Pb", "Pb", "Pb", "Pb", "Pb", "Pb", "Pb", "Pb", "Pb", "Pb", "Pb", "Pb", "Pb", "Pb", "Pb", "Pb", "Pb", "Pb", "Pb", "Pb", "Pb", "Pb", "Pb", "Pb", "Pb", "Pb", "Pb", "Pb"], "positions_angstrom": [[-6.928, -5.353, 5.769], [-1.389, -9.987, 5.769], [0.294, -5.353, 5.769], [-4.504, -6.233, 5.77], [-2.821, -1.599, 5.77], [-6.187, -10.868, 5.77], [-6.556, -8.111, 5.5], [-4.874, -3.477, 5.5], [0.666, -8.111, 5.5], [-4.29, -8.934, 6.568], [-2.607, -4.3, 6.568], [2.932, -8.934, 6.568], [0.084, -2.654, 6.569], [-3.282, -11.923, 6.569], [-1.599, -7.289, 6.569], [-7.876, -5.01, 7.984], [-2.336, -9.644, 7.984], [-0.653, -5.01, 7.984], [-3.552, -6.577, 7.984], [-1.869, -1.943, 7.984], [-5.235, -11.211, 7.984], [-6.137, -6.959, 7.965], [-4.454, -2.325, 7.965], [1.085, -6.959, 7.965], [-6.973, -9.26, 7.967], [-5.29, -4.625, 7.967], [0.249, -9.26, 7.967], [0.112, -2.663, 9.3], [-3.254, -11.932, 9.3], [-1.571, -7.298, 9.3], [-4.318, -8.922, 9.299], [-2.635, -4.288, 9.299], [2.904, -8.922, 9.299], [-6.556, -8.109, 10.248], [-4.873, -3.475, 10.248], [0.667, -8.109, 10.248], [-4.427, -6.26, 10.334], [-2.744, -1.626, 10.334], [-6.11, -10.895, 10.334], [-7.002, -5.326, 10.335], [-1.463, -9.96, 10.335], [0.22, -5.326, 10.335], [-2.104, -5.793, 11.352], [-0.421, -1.159, 11.352], [-3.786, -10.427, 11.352], [-2.945, -8.11, 11.352], [-1.262, -3.476, 11.352], [-4.628, -12.744, 11.352], [1.065, -3.011, 12.36], [-2.305, -12.28, 12.357], [-0.618, -7.643, 12.366], [-5.27, -8.58, 12.357], [-3.588, -3.94, 12.359], [1.953, -8.576, 12.37], [-5.718, -5.795, 12.462], [-0.174, -10.428, 12.463], [1.504, -5.799, 12.466], [-3.468, -6.609, 13.383], [-1.78, -1.976, 13.39], [-5.149, -11.246, 13.384], [-7.972, -4.979, 13.386], [-2.427, -9.615, 13.38], [-0.744, -4.976, 13.386], [0.202, -2.689, 14.754], [-3.169, -11.954, 14.742], [-1.498, -7.339, 14.748], [-4.401, -8.886, 14.749], [-2.723, -4.268, 14.748], [2.813, -8.892, 14.768], [1.923, -4.638, 14.733], [-5.303, -4.64, 14.732], [0.238, -9.277, 14.74], [-6.134, -6.949, 14.731], [-0.592, -11.586, 14.734], [1.083, -6.951, 14.754], [-7.916, -4.984, 16.123], [-2.398, -9.619, 16.137], [-0.696, -5.001, 16.125], [-3.502, -6.594, 16.119], [-1.81, -1.965, 16.121], [-5.194, -11.239, 16.105], [-5.721, -5.821, 17.11], [-0.192, -10.439, 17.103], [1.534, -5.752, 17.111], [-5.251, -8.578, 17.091], [-3.612, -3.949, 17.077], [1.911, -8.594, 17.128], [1.079, -3.013, 17.091], [-2.299, -12.298, 17.067], [-0.615, -7.635, 17.08], [-2.934, -8.114, 18.212], [-1.296, -3.496, 18.159], [-4.652, -12.725, 18.164], [-2.113, -5.799, 18.179], [-0.401, -1.142, 18.163], [-3.78, -10.444, 18.183], [-4.817, -3.453, 19.79], [-2.995, -0.664, 19.954], [-2.56, -9.608, 20.642], [-2.295, -5.707, 20.932], [-0.086, -2.611, 20.545], [-8.14, -3.706, 20.889], [0.817, -6.836, 19.735], [-6.242, -8.748, 19.864], [-6.9, -5.841, 23.042], [-5.859, -2.65, 23.076], [-5.174, -10.534, 22.874], [-4.015, -7.517, 22.907], [-2.574, -3.292, 22.982], [-1.409, -0.238, 23.008], [-0.59, -8.042, 22.781], [0.427, -4.972, 23.069], [-4.862, -4.815, 25.529], [-3.6, -1.34, 25.529], [-2.934, -9.45, 25.529], [-1.672, -5.974, 25.529], [-0.41, -2.498, 25.529], [-8.053, -3.657, 25.529], [1.519, -7.132, 25.529], [-6.124, -8.291, 25.529], [-7.088, -5.974, 28.006], [-5.826, -2.498, 28.006], [-5.16, -10.608, 28.006], [-3.898, -7.132, 28.006], [-2.636, -3.657, 28.006], [-1.374, -0.181, 28.006], [-0.708, -8.291, 28.006], [0.555, -4.815, 28.006]]}, "work_of_adhesion_is_capped": "The calculated work to part is larger than the metal's own work of cohesion, so the work of adhesion is the latter. The work to part is the interface's, and a margin of under about 0.1 J/m² doesn't settle which would break first.", "notes_on_the_results": {"warnings": ["The first layer's atoms have moved sideways against one another by 0.7 Å in rms, so that layer has turned or rearranged under the rest of the film, and the results are for that structure. In PET-MAD this placing takes 0.70 J/m² to part, against a median of 0.69 for all 16."]}, "run_times": ["search of a film's placings with PET-MAD (128 atoms): 164 s on 16 vCPUs (AMD EPYC).", "r²SCAN+rVV10 relaxation of a slab, 5 runs (32 to 128 atoms): 51 to 878 s each on 16 vCPUs (AMD EPYC, Intel Xeon)."]}